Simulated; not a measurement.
{"formula": "SrIn2PaCl8", "space_group": "Pmmm", "property": "magnetic ground state among collinear orders", "method": {"name": "r²SCAN+rVV10", "program": "dft", "known_error": "On compounds of Ce, Yb and the actinides in our tests, it told rightly whether a magnet has a net moment or is an antiferromagnet in 29 of 41, and gave moments to 30 of 43 that have no magnetic order. Its competing phases and elements may have used any of our builds. Put on one zero, their energies agreed within 0.13 meV per atom in nine of ten, but about one magnetic run in fifty ended in another state."}, "notes": ["The moments are spins alone, and a site's is that within a sphere whose radius is about 0.4 of its atom's shortest bond.", "The values with spin–orbit coupling rest on a further run, with no atom moved and the spins started along c. All the others leave it out.", "Few compounds of Pa have been made, so a missing competing phase is likelier than usual.", "A partly filled 5f shell has several states in r²SCAN, and a calculation can end in one that is up to 0.1 eV per atom above the lowest, with another gap and another ranking of the magnetic orders. An order of the 5f electrons can distort a crystal far more here than it really does: in our tests it strained a cubic one by 3.5%.", "The moments on protactinium are the spins alone, without the orbital moment, which opposes the spin and is usually as large or larger. The real moments on protactinium, and their order, may be quite different, or they may vanish.", "This is the lowest state found from 13 collinear starts.", "r²SCAN puts the filled 5f levels of protactinium too high and the empty ones too low, so the real gap may be much wider than r²SCAN's, as it was by 1.5 to 2 eV in our tests of three dioxides.", "With spin–orbit coupling a gap in r²SCAN+rVV10 is usually too narrow, so it needn't be nearer the real one than the gap without."], "caution": "Some of these results are doubtful; see the notes after them.", "values": {"magnetic_order": "antiferromagnetic", "kind_of_order_is_decided_in_this_method": null, "net_moment_μB_per_formula_unit": 0.0, "site_moments_μB": {"Pa": [0.93, -0.93]}, "with_spin_orbit": {"sizes_of_spin_moments_μB": {"Pa": 0.86}}, "without_it_on_the_same_k_points": {"sizes_of_spin_moments_μB": {"Pa": 0.93}}, "list_of_orders": null}, "structure": {"cell": {"a": 4.846, "b": 7.435, "c": 9.627}, "sites": [["Sr", "1a", 0, 0, 0], ["In", "2t", 0.5, 0.5, 0.2405], ["Pa", "1c", 0, 0, 0.5], ["Cl", "2o", 0.5, 0.2361, 0], ["Cl", "2p", 0.5, 0.2067, 0.5], ["Cl", "4u", 0, 0.2204, 0.2723]], "relaxed_in": "r²SCAN+rVV10", "starting_structure": "a calculated one from the Alexandria database"}, "ground_state": {"method": "r²SCAN+rVV10", "program": "dft", "energy_above_hull_meV_per_atom": 53}, "notes_on_the_results": {"notes": ["The crystal's relaxation began in space group P2/m with 12 atoms in the primitive cell, and ended within 0.03 Å of the higher symmetry of space group Pmmm.", "The crystal's strongest bonds, judged by their lengths, formed layers before its relaxation, and now form a three-dimensional network.", "Spins are opposed in all of the Pa–Pa pairs at 4.85 Å. The spins form alternating (101) layers, 4.3 Å apart.", "The runs that ranked the magnetic orders may have filled the f orbitals differently, so their differences in energy aren't given. Another order may be as low or lower, so the one that is given isn't established.", "A run with spin–orbit coupling can settle in several states, so it was started both afresh and from the saved density of a run without the coupling. The start from the density gives the values with the coupling, since it ended 78 meV per Pa atom below the fresh start, which had a gap of 0.54 eV. These starts can't rule out a still lower state. Each run that read the density was on the DFT code, and its time includes a repeat of the run that saved it."]}}